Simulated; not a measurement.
{"conductor": "Rh (fcc)", "boundary": "Σ3 (112)[1-10] symmetric tilt boundary", "disorientation_deg": 60.0, "guest": "Al", "series": ["The resistance that guests add to the Σ3 (112)[1-10] symmetric tilt boundary of Rh (fcc)", "The resistance that Al adds to conductors' grain boundaries"], "method": "Landauer transmission at zero bias between two semi-infinite perfect crystals, from plane-wave PAW DFT in our DFT code, in r²SCAN, PBEsol and LAK (the meta-GGA of Lebeda, Aschebrock and Kümmel), all on one structure. The junction's potential comes from a slab of 62 atoms, with about 15 Å or more of each crystal, k-points that span 38 Å or more, a Gaussian smearing of 0.1 eV and no search for lower electronic states. Each crystal's potential comes from a bulk run of its own. The plane waves fade out smoothly around 450 eV in r²SCAN, 360 eV in PBEsol and 570 eV in LAK. The conductance per area, G, is averaged over the electrons' energies at 300 K, with the atoms at rest, and is summed over 810 inequivalent k-points in r²SCAN, which the program refined. With G₁ and G₂ the perfect crystals' ballistic conductances, the specific resistance is 1/G − (1/G₁ + 1/G₂)/2, a formula that takes the arriving electrons' directions to be randomised. 1 fΩ m² is 10⁻¹⁵ Ω m². Those sizes and methods are of the cell with 5.65 guests per nm². The clean boundary has the same cutoffs, in its own repeat.", "structure_found_by": "The clean boundary is flat, ordered and at 0 K. 2,551 trials on interatomic potentials, ranked by the learned potential PET-MAD, proposed its forms. r²SCAN relaxed the best in a periodic bicrystal, whose boundaries are about 13 Å apart, and this is the lowest that ended soundly, or the simplest that ties with it. It was then set between two perfect crystals at r²SCAN's lattice, which were held at the offset of that bicrystal's grains, and r²SCAN relaxed the 19 Å between them again, in a slab with about 7 Å or more of each. At 1.41 guests per nm², a learned potential proposed the guest's sites, r²SCAN relaxed 6 of them, and the lowest sound one was taken. Each denser cell starts from that site in a smaller repeat, with no new search, so it needn't be the lowest form at its coverage, and whether it would form wasn't calculated. Every cell was relaxed as a bicrystal with guests at one of its two boundaries, whose grains could part and slide, and then between perfect crystals as the clean one was. The guests are an ordered array, and not a random one. The dilute guest had no moment over 0.1 μB, so no cell has spin.", "tests": "On 15 ordered grain boundaries in 11 conductors, 25 Å of each crystal in the slab changed the resistance by at most 0.5%. Relaxing a region about 10 Å thicker around each of those boundaries changed its resistance by at most 2%. As a second code, SIESTA with TBtrans repeated 200 of our smaller ordered boundaries in PBEsol, on the same structures and by the same formula. Of those, 95 had a guest, and 183 were drawn at random. It gave no result on 2 more. Our DFT code's whole resistance differed from SIESTA's by a median 1.3%, and by at most 20%. In seven null tests, in which the guest was the host's own atom in a shaken supercell, the resistance came within 1.5% of the clean boundary's, and our margin for a real change is twice that. Without the refined run, what the guests add in the main method moved by a median 0.2% of the clean boundary's resistance, and by at most 3%, in 51 cells of 19 cases. A null test at copper's coherent twin was then 3.6% off, so without that run the margin is 7% at a boundary that reflects under a tenth.", "lab_check": "We found no usable measurement of what a known amount of an impurity adds to a boundary's resistance. On elemental metals' clean boundaries this method missed its lab check, as in earlier studies, since real polycrystals resisted up to several times as much.", "the_dilute_site": {"about": "In r²SCAN, PBEsol and RPBE, on r²SCAN's structures, scaled to each method's lattice, at a fixed length and at 0 K. A negative energy favours the boundary over the guest's lowest site in the bulk. In 20 tests, twice the area moved such an energy by about 0.04 eV on average (3 to 6% of the mean size), and by 0.2 eV at most. The lab check above isn't of these energies.", "sort": "in place of Rh", "distance_from_the_boundary's_plane_A": 1.36, "segregation_energy_eV": {"r²SCAN": -0.09, "PBEsol": -0.12, "RPBE": -0.09}}, "by_coverage": [{"guests_per_nm2": 1.41, "guests'_spacing_along_their_rows_and_between_those_A": [8.5, 8.3], "doubts": ["Some of these results are doubtful; see the notes after them."], "results": {"r²SCAN": {"specific_resistance_fOhm_m2": 0.431, "conductance_per_fOhm_m2": 1.158, "perfect_crystal's_ballistic_conductance_per_fOhm_m2": 2.31, "percent_of_channels_reflected": 49.9, "program's_estimate_of_the_k_sum's_error_in_the_conductance_percent": 0.8}, "PBEsol": {"specific_resistance_fOhm_m2": 0.446, "conductance_per_fOhm_m2": 1.134, "perfect_crystal's_ballistic_conductance_per_fOhm_m2": 2.29, "percent_of_channels_reflected": 50.6, "program's_estimate_of_the_k_sum's_error_in_the_conductance_percent": 0.8}, "LAK": {"specific_resistance_fOhm_m2": 0.413, "conductance_per_fOhm_m2": 1.188, "perfect_crystal's_ballistic_conductance_per_fOhm_m2": 2.33, "percent_of_channels_reflected": 49.1, "program's_estimate_of_the_k_sum's_error_in_the_conductance_percent": 0.8}}, "clean_boundary's_specific_resistance_fOhm_m2": {"r²SCAN": 0.368, "PBEsol": 0.385, "LAK": 0.347}, "added_resistance_fOhm_m2": {"r²SCAN": 0.064, "PBEsol": 0.061, "LAK": 0.066}, "added_as_percent_of_the_clean": {"r²SCAN": 17, "PBEsol": 16, "LAK": 19}, "agreement": "All 3 methods with a value have it raise the resistance, by 16% to 19%.", "in_r²SCAN": {"guest's_neighbours_within_1.25_times_its_shortest_bonds_A": {"Rh": [2.57, 2.57, 2.61, 2.61, 2.62, 2.62, 2.63, 2.68, 2.68, 2.72, 2.72]}, "widening_over_the_clean_boundary_A": -0.01, "grains'_slide_from_the_start_A": 0.0, "largest_change_in_a_distance_under_3.5_A_from_the_start_A": 0.01, "guest's_Bader_charge_e": 2.12}, "notes_on_the_results": {"doubts": ["In r²SCAN and PBEsol and LAK this cell or the clean one lacks the second, refined self-consistent run, so their difference is less sure."]}}, {"guests_per_nm2": 2.83, "guests'_spacing_along_their_rows_and_between_those_A": [5.4, 6.6], "doubts": ["Some of these results are doubtful; see the notes after them."], "results": {"r²SCAN": {"specific_resistance_fOhm_m2": 0.488, "conductance_per_fOhm_m2": 1.086, "perfect_crystal's_ballistic_conductance_per_fOhm_m2": 2.31, "percent_of_channels_reflected": 53.0, "program's_estimate_of_the_k_sum's_error_in_the_conductance_percent": 0.7}, "PBEsol": {"specific_resistance_fOhm_m2": 0.501, "conductance_per_fOhm_m2": 1.069, "perfect_crystal's_ballistic_conductance_per_fOhm_m2": 2.3, "percent_of_channels_reflected": 53.5, "program's_estimate_of_the_k_sum's_error_in_the_conductance_percent": 0.8}, "LAK": {"specific_resistance_fOhm_m2": 0.469, "conductance_per_fOhm_m2": 1.113, "perfect_crystal's_ballistic_conductance_per_fOhm_m2": 2.33, "percent_of_channels_reflected": 52.2, "program's_estimate_of_the_k_sum's_error_in_the_conductance_percent": 0.8}}, "clean_boundary's_specific_resistance_fOhm_m2": {"r²SCAN": 0.368, "PBEsol": 0.385, "LAK": 0.347}, "added_resistance_fOhm_m2": {"r²SCAN": 0.12, "PBEsol": 0.115, "LAK": 0.122}, "added_as_percent_of_the_clean": {"r²SCAN": 33, "PBEsol": 30, "LAK": 35}, "agreement": "All 3 methods with a value have it raise the resistance, by 30% to 35%.", "in_r²SCAN": {"guest's_neighbours_within_1.25_times_its_shortest_bonds_A": {"Rh": [2.57, 2.57, 2.61, 2.61, 2.63, 2.63, 2.63, 2.69, 2.69, 2.69, 2.69]}, "widening_over_the_clean_boundary_A": -0.02, "grains'_slide_from_the_start_A": 0.01, "largest_change_in_a_distance_under_3.5_A_from_the_start_A": 0.11, "guest's_Bader_charge_e": 2.12}, "notes_on_the_results": {"doubts": ["In r²SCAN and PBEsol and LAK this cell or the clean one lacks the second, refined self-consistent run, so their difference is less sure."]}}, {"guests_per_nm2": 5.65, "guests'_spacing_along_their_rows_and_between_those_A": [2.7, 6.6], "doubts": ["Some of these results are doubtful; see the notes after them."], "results": {"r²SCAN": {"specific_resistance_fOhm_m2": 0.585, "conductance_per_fOhm_m2": 0.983, "perfect_crystal's_ballistic_conductance_per_fOhm_m2": 2.31, "percent_of_channels_reflected": 57.5, "program's_estimate_of_the_k_sum's_error_in_the_conductance_percent": 0.8}, "PBEsol": {"specific_resistance_fOhm_m2": 0.584, "conductance_per_fOhm_m2": 0.981, "perfect_crystal's_ballistic_conductance_per_fOhm_m2": 2.3, "percent_of_channels_reflected": 57.3, "program's_estimate_of_the_k_sum's_error_in_the_conductance_percent": 0.8}, "LAK": {"specific_resistance_fOhm_m2": 0.582, "conductance_per_fOhm_m2": 0.9901, "perfect_crystal's_ballistic_conductance_per_fOhm_m2": 2.33, "percent_of_channels_reflected": 57.6, "program's_estimate_of_the_k_sum's_error_in_the_conductance_percent": 0.8}}, "clean_boundary's_specific_resistance_fOhm_m2": {"r²SCAN": 0.368, "PBEsol": 0.385, "LAK": 0.347}, "added_resistance_fOhm_m2": {"r²SCAN": 0.218, "PBEsol": 0.199, "LAK": 0.234}, "added_as_percent_of_the_clean": {"r²SCAN": 59, "PBEsol": 52, "LAK": 67}, "agreement": "All 3 methods with a value have it raise the resistance, by 52% to 67%.", "in_r²SCAN": {"guest's_neighbours_within_1.25_times_its_shortest_bonds_A": {"Rh": [2.5, 2.5, 2.53, 2.53, 2.59, 2.59, 2.6, 2.63, 2.63], "Al": [2.69, 2.69]}, "widening_over_the_clean_boundary_A": -0.08, "grains'_slide_from_the_start_A": 0.24, "largest_change_in_a_distance_under_3.5_A_from_the_start_A": 0.27, "guest's_Bader_charge_e": 2.15}, "notes_on_the_results": {"doubts": ["In r²SCAN and PBEsol and LAK this cell or the clean one lacks the second, refined self-consistent run, so their difference is less sure."]}}], "the_boundary": {"about": "In r²SCAN, for the clean boundary in the periodic bicrystal. A bond joins atoms within 3.24 Å. An atom is disturbed if its neighbours lie, as a root mean square, over a tenth of the shortest bond from their places in either grain.", "lattice_constants_A": [3.801, 3.801, 3.801], "energy_J_m2": 0.969, "excess_volume_A3_per_A2": 0.21, "repeat's_area_A2": 17.7, "the_boundary's_plane_is": "a glide plane", "disturbed_atoms_per_nm2": 33.9, "net_bonds_missing_per_nm2": 22.6, "shortest_distances_A": {"bicrystal": {"Rh–Rh": 2.59}, "bulk": {"Rh–Rh": 2.69}}}, "structure_at_5.65_guests_per_nm2": {"guest's_place_among_the_atoms_between_counted_from_0": 10, "repeat_in_the_plane_A": [[2.6874, 0.0, 0.0], [0.0, 6.5829, 0.0]], "lower_crystal": {"fills_the_heights_below_A": 3.203, "vectors_A": [[-2.6874, 0.0, 0.0], [0.0, -6.5829, 0.0], [1.3437, -2.1943, 0.7758]], "atoms_A": [["Rh", 0.67, 3.833, 6.694]]}, "atoms_between_A": [["Rh", 0.671, 6.025, 3.604], ["Rh", 2.014, 3.83, 4.359], ["Rh", 0.671, 1.631, 5.14], ["Rh", 2.014, 6.03, 5.948], ["Rh", 0.671, 3.84, 6.656], ["Rh", 2.014, 1.65, 7.464], ["Rh", 0.671, 6.016, 8.298], ["Rh", 2.014, 3.842, 8.998], ["Rh", 0.671, 1.629, 9.793], ["Rh", 2.014, 6.065, 10.698], ["Al", 0.671, 3.853, 11.147], ["Rh", 2.014, 1.831, 12.059], ["Rh", 2.014, 4.736, 13.067], ["Rh", 0.671, 0.315, 13.797], ["Rh", 2.014, 2.504, 14.593], ["Rh", 0.671, 4.69, 15.358], ["Rh", 2.014, 0.308, 16.131], ["Rh", 0.671, 2.498, 16.901], ["Rh", 2.015, 4.692, 17.681], ["Rh", 0.671, 0.298, 18.452], ["Rh", 2.015, 2.494, 19.222], ["Rh", 0.671, 4.689, 20.008], ["Rh", 2.015, 0.3, 20.784], ["Rh", 0.671, 2.496, 21.549]], "upper_crystal": {"fills_the_heights_above_A": 21.948, "vectors_A": [[2.6874, 0.0, 0.0], [0.0, 6.5829, 0.0], [-1.3437, 2.1943, 0.7758]], "atoms_A": [["Rh", 0.671, 0.302, 18.457]]}}, "run_times": ["r²SCAN relaxation between two leads, in our DFT code, 2 runs (42 atoms): 49 to 215 s each on 16 vCPUs (AMD EPYC, Intel Xeon).", "r²SCAN relaxation of a bicrystal and its third vector, in our DFT code, 2 runs (128 atoms): 56 to 252 s each on 32 vCPUs (AMD EPYC 9755, Intel Xeon).", "r²SCAN relaxation between two leads, in our DFT code, 2 runs (84 to 168 atoms): 92 to 625 s each on 32 vCPUs (AMD EPYC, Intel Xeon).", "r²SCAN transmission in our DFT code (248 atoms): 355 s on one H100.", "PBEsol transmission in our DFT code (248 atoms): 367 s on one H100.", "LAK transmission in our DFT code (248 atoms): 420 s on one H100.", "r²SCAN transmission in our DFT code, 2 runs (62 atoms): 545 to 1,047 s each on 16 vCPUs (Intel Xeon 6975P-C).", "PBEsol transmission in our DFT code, 2 runs (62 atoms): 543 to 898 s each on 16 vCPUs (Intel Xeon 6975P-C).", "LAK transmission in our DFT code, 2 runs (62 atoms): 691 to 1,203 s each on 16 vCPUs (Intel Xeon 6975P-C).", "r²SCAN relaxation of a bicrystal and its third vector, in our DFT code, 4 runs (32 to 64 atoms): 22 to 101 s each on 16 vCPUs (AMD EPYC, Intel Xeon, Intel Xeon 6975P-C).", "r²SCAN transmission in our DFT code (124 atoms): 2,151 s on 32 vCPUs (AMD EPYC 9755).", "PBEsol transmission in our DFT code (124 atoms): 1,879 s on 32 vCPUs (AMD EPYC 9755).", "LAK transmission in our DFT code (124 atoms): 3,624 s on 32 vCPUs (Intel Xeon)."]}